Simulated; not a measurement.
{"formula": "RbSrInO3", "space_group": "Cmcm", "property": "Bader charges", "method": {"name": "r²SCAN, with Bader's analysis of the density", "program": "our DFT code", "known_error": "In our tests on over 100 crystals, our DFT code's and VASP's mean charges of an element differed by 0.01 e in the median, and by about 0.3 e at most, in perchlorates, where our DFT code's match a calculation with all the electrons."}, "notes": ["A Bader charge is not an oxidation state: in a salt it's usually smaller, and in an alloy it also counts how the atoms share the space.", "Our own script averages the atoms' charges, and gives any maximum of the density on a bond between two like atoms of a non-metal or metalloid to those atoms.", "The remaining notes are on the crystal's structure and ground state.", "The gap in r²SCAN is typically 20 to 30% too narrow, by our tests."], "structure": {"cell": {"a": 6.127, "b": 12.165, "c": 6.038}, "sites": [["Rb", "4c", 0, 0.2448, 0.25], ["Sr", "4c", 0, 0.5814, 0.25], ["In", "4c", 0, 0.9417, 0.25], ["O", "4c", 0, 0.7736, 0.25], ["O", "8e", 0.2289, 0, 0]], "relaxed_in": "r²SCAN", "starting_structure": "a calculated one, made by putting other elements into a structure from the Materials Project or the Crystallography Open Database and relaxing it with the learned potential PET-OMat"}, "values": {"mean_charges_e": {"Rb": 0.82, "Sr": 1.56, "In": 1.82, "O": -1.4}, "mean_basin_volumes_Å3": {"Rb": 27.1, "Sr": 17.8, "In": 13.9, "O": 17.9}}, "ground_state": {"method": "r²SCAN", "program": "our DFT code", "energy_above_hull_meV_per_atom": 35, "magnetic_order": "none"}, "run_times": {"this_property": ["Our DFT code, r²SCAN single point with Bader charges (12 atoms, 162 k-points): 41 s on 4 vCPUs (Intel Xeon)."]}}